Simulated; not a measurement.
{"material": "amorphous Hf₅₉Al₃₅Y₆ oxide", "family": "amorphous high-κ oxides", "design": {"base": "Hf", "second": "Y", "second_percent": 6, "third": "Al", "third_percent": 35, "fourth": null, "fourth_percent": 0, "nitrogen": 0}, "nominal_atomic_percent": {"Al": 12.52, "Hf": 21.11, "O": 64.22, "Y": 2.15}, "method": "One cell of this glass, which learned potentials quenched from the melt and DFT then relaxed. One cell's values scatter about the glass's. Springs kept the hot anions from pairing. So fast a quench leaves more disorder than a real glass has, and the composition may really crystallise or unmix. VASP then calculated the cells in r²SCAN+rVV10 at one k-point, without spin. A cell counts as relaxed if no force is over 0.15 eV/Å. A learned potential proposes how the ions follow a strain or a field, and directions in which it slides are pinned. That can leave one cell's modulus a fifth too high. The moduli are Voigt's averages, an upper bound. Neighbours are counted within 1.32 times the cation's usual distance to its three nearest anions, and their means are over the cations. The mean bond length averages each kind of bond's median. The formation energy is from the elements' crystals and molecules, whose runs had their own cutoff and k-meshes, with no correction. The electrons' responses are plain r²SCAN's. The spectrum is of independent electrons on a finer mesh, with the empty bands raised by HSE06's shift. Tauc's line is fitted where α is 30,000 to 200,000 per cm, and no gap is given where it ends well below the cells' lowest transitions. The index is at 633 nm, from ε∞ in a finite field, with that spectrum's dispersion.", "check_against_measurements": {"summary": "Against measurements on dense films and bulk glasses of oxides and oxynitrides, this method's mean error, and its root-mean-square error in a change, were: density 1% low and 5% (45 cases); Young's modulus 18% low and 21% (29 cases); index 1% high and 3% (34 cases); dielectric constant κ 3% low and 37% (76 cases); Tauc gap 13% low and 23% (31 cases, and 1 with no value). Over amorphous materials of all sorts, they were 1% high and 2% for 50 bond lengths, and 1% high and 13% for 53 coordination numbers. No formation energy or thermal conductivity was compared.", "properties": {"density": {"bar": "met", "least_change_taken_as_resolved": "12%"}, "Young's modulus": {"bar": "missed, with an error in a change of 21% (23% among films), against a bar of 11% and 64% for predicting no change", "least_change_taken_as_resolved": "26%"}, "refractive index": {"bar": "missed, with an error in a change of 4.1% among films, against a bar of 3.5% and 19% for predicting no change", "least_change_taken_as_resolved": "7%"}, "dielectric constant κ": {"bar": "missed, with an error in a change of 37% (45% among films), against a bar of 15% and 90% for predicting no change", "least_change_taken_as_resolved": "57%"}, "Tauc gap": {"bar": "missed, with an error in a change of 23%, against a bar of 9% and 39% for predicting no change", "least_change_taken_as_resolved": "26%"}, "mean bond length": {"bar": "missed, with an error in a change of 2.7% among films, against a bar of 2% and 22% for predicting no change", "least_change_taken_as_resolved": "4%"}, "mean coordination number": {"bar": "missed, with an error in a change of 13% (15% among films), against a bar of 10% and 69% for predicting no change", "least_change_taken_as_resolved": "17%"}}}, "atoms_in_the_cell": {"Al": 13, "Hf": 21, "O": 63, "Y": 1}, "density_g_per_cm3": 7.177, "youngs_modulus_gpa": 135.859, "mean_coordination": 5.657, "mean_bond_length_angstrom": 2.023, "formation_energy_ev_per_atom": -3.536, "bulk_modulus_gpa": 89.178, "shear_modulus_gpa": 54.514, "failures": [], "structure_from_the_learned_potential": {"cubic_cell_side_angstrom": 10.741, "positions_angstrom": {"Al": [[5.664, 4.435, 9.592], [9.827, 10.148, 9.054], [1.326, 9.946, 6.87], [6.892, 6.632, 0.688], [2.543, 5.094, 9.712], [7.338, 9.847, 10.664], [7.631, 6.271, 8.314], [4.668, 8.862, 0.682], [3.303, 4.72, 4.085], [0.652, 5.493, 0.894], [3.967, 5.974, 1.138], [3.964, 10.139, 8.722], [5.119, 1.023, 4.913]], "Hf": [[6.715, 10.477, 2.956], [1.48, 4.32, 6.932], [0.488, 2.691, 9.592], [0.023, 0.42, 1.201], [8.447, 2.568, 3.795], [8.136, 2.509, 0.319], [8.555, 2.909, 7.34], [10.006, 7.999, 0.866], [2.09, 2.919, 1.783], [0.13, 4.84, 3.926], [9.277, 10.107, 5.578], [5.882, 8.325, 6.064], [1.615, 1.562, 4.654], [2.322, 7.116, 5.579], [5.507, 3.616, 2.372], [3.81, 2.246, 7.648], [8.271, 7.134, 3.678], [0.21, 7.365, 8.538], [6.876, 0.142, 7.802], [5.108, 1.157, 0.284], [1.992, 7.855, 2.526]], "O": [[7.552, 3.451, 2.12], [8.955, 9.726, 0.855], [5.004, 10.328, 1.63], [9.61, 3.55, 10.246], [6.352, 8.299, 0.267], [7.716, 4.684, 7.593], [0.041, 8.888, 9.85], [10.565, 3.199, 7.668], [1.191, 1.259, 2.691], [0.549, 5.69, 5.793], [7.179, 8.65, 2.924], [5.711, 10.121, 4.652], [3.121, 5.055, 5.915], [6.827, 6.768, 4.943], [9.148, 7.047, 8.073], [1.578, 8.197, 7.12], [6.008, 3.112, 0.075], [2.186, 6.101, 3.717], [7.101, 0.732, 0.911], [2.235, 6.323, 0.559], [10.505, 6.415, 10.387], [8.139, 9.837, 9.086], [3.529, 4.573, 2.163], [10.383, 9.768, 7.465], [1.505, 4.089, 0.02], [0.589, 0.023, 5.453], [10.168, 0.904, 9.882], [8.459, 0.495, 3.999], [6.105, 1.817, 3.57], [8.527, 0.972, 6.755], [8.984, 5.209, 3.821], [2.062, 3.464, 3.884], [4.219, 5.286, 10.181], [9.406, 1.749, 1.758], [6.962, 5.7, 9.896], [7.602, 2.016, 8.916], [3.929, 7.689, 1.787], [1.597, 5.83, 8.399], [5.026, 4.272, 4.206], [4.203, 7.455, 5.582], [2.642, 0.034, 7.647], [8.411, 6.889, 1.507], [4.06, 2.239, 1.653], [0.215, 6.763, 2.256], [4.0, 1.246, 9.339], [9.476, 8.382, 4.589], [2.208, 2.509, 6.396], [2.417, 3.506, 8.659], [5.737, 5.639, 1.58], [6.232, 6.866, 7.457], [2.002, 8.602, 4.288], [3.594, 9.208, 10.121], [0.744, 9.262, 1.694], [7.602, 9.422, 6.491], [5.914, 10.545, 9.688], [5.422, 1.456, 6.623], [7.638, 3.237, 5.489], [1.483, 1.578, 0.292], [10.331, 2.936, 4.544], [3.444, 1.036, 4.57], [0.403, 4.181, 2.063], [5.174, 9.64, 7.487], [5.081, 3.821, 8.024]], "Y": [[6.047, 4.97, 6.097]]}}, "structure_relaxed_by_dft": {"cubic_cell_side_angstrom": 10.633, "positions_angstrom": {"Al": [[5.726, 4.645, 9.429], [9.815, 9.994, 8.771], [1.401, 9.522, 6.311], [6.81, 6.744, 0.835], [3.027, 4.629, 9.055], [7.367, 9.782, 10.568], [7.559, 6.285, 8.241], [4.558, 8.932, 0.69], [3.303, 4.601, 4.027], [0.894, 5.342, 0.628], [3.856, 6.092, 1.184], [3.872, 9.856, 8.495], [5.138, 1.25, 4.9]], "Hf": [[6.559, 10.411, 2.904], [1.125, 4.076, 6.743], [0.468, 2.65, 9.435], [0.073, 0.391, 1.111], [8.356, 2.725, 3.802], [8.1, 2.536, 0.355], [8.173, 2.86, 7.382], [10.033, 7.897, 0.971], [2.193, 2.895, 1.632], [0.246, 4.915, 3.687], [9.153, 10.047, 5.443], [5.931, 8.241, 5.651], [1.397, 1.595, 4.478], [2.411, 6.739, 5.855], [5.479, 3.697, 2.254], [3.389, 1.809, 7.179], [8.326, 6.981, 3.739], [0.302, 7.178, 8.488], [6.738, 0.024, 7.723], [5.169, 1.278, 10.632], [1.989, 7.844, 2.801]], "O": [[7.523, 3.504, 2.079], [8.941, 9.61, 0.926], [4.871, 10.459, 1.517], [9.586, 3.584, 10.23], [6.323, 8.431, 0.61], [7.09, 4.517, 7.987], [0.043, 8.764, 9.737], [10.095, 3.37, 7.674], [1.388, 1.168, 2.518], [0.518, 5.617, 5.638], [6.982, 8.577, 3.515], [5.408, 10.184, 4.547], [3.014, 4.62, 5.872], [6.886, 6.474, 4.956], [9.196, 6.692, 7.875], [1.739, 8.01, 7.265], [6.015, 3.289, 0.025], [2.293, 6.075, 3.835], [7.08, 0.758, 0.877], [2.074, 6.537, 1.082], [10.46, 6.32, 10.323], [8.132, 9.64, 8.973], [3.504, 4.584, 2.126], [10.383, 9.563, 7.188], [1.854, 4.113, 10.431], [0.522, 10.553, 5.067], [10.101, 0.86, 9.654], [8.287, 0.573, 3.943], [6.062, 1.871, 3.483], [8.458, 0.951, 6.799], [8.924, 4.971, 3.749], [2.009, 3.445, 3.721], [4.182, 5.491, 10.144], [9.416, 1.735, 1.723], [6.93, 5.998, 9.896], [7.358, 1.864, 8.991], [3.893, 7.827, 1.935], [1.733, 5.595, 8.123], [5.011, 4.217, 4.154], [4.329, 6.955, 5.63], [2.616, 10.505, 7.27], [8.341, 6.958, 1.631], [4.121, 2.305, 1.443], [0.073, 6.82, 2.679], [3.971, 1.07, 9.005], [9.463, 8.252, 4.682], [1.46, 2.146, 6.398], [2.216, 3.129, 8.33], [5.661, 5.741, 1.682], [6.268, 6.951, 7.32], [2.035, 8.488, 4.782], [3.545, 8.952, 9.923], [0.808, 9.187, 1.803], [7.494, 9.317, 6.354], [5.876, 10.289, 9.591], [5.476, 1.557, 6.634], [7.541, 3.317, 5.528], [1.501, 1.593, 0.175], [10.312, 2.878, 4.428], [3.418, 1.523, 5.024], [0.5, 4.168, 1.839], [5.097, 9.47, 7.254], [4.532, 4.096, 8.152]], "Y": [[5.64, 5.04, 6.166]]}}, "run_times": ["melt and quench on the learned potential PET-MAD-S 1.6 (with VASP's single points, to correct its pressure), 6 runs (98 to 103 atoms): 3,078 to 6,313 s each on 4 vCPUs (AMD EPYC, Intel Xeon).", "r²SCAN+rVV10 relaxation in VASP, 6 runs (98 to 103 atoms): 428 to 1,404 s each on 16 vCPUs (AMD EPYC).", "r²SCAN response to a field in VASP, 4 runs (98 to 103 atoms): 696 to 3,084 s each on 16 vCPUs (AMD EPYC, Intel Xeon).", "r²SCAN+rVV10 force constants in VASP, 4 runs (98 to 103 atoms): 432 to 809 s each on 16 vCPUs (AMD EPYC, Intel Xeon).", "r²SCAN+rVV10 elastic constants in VASP, 6 runs (98 to 103 atoms): 824 to 1,510 s each on 16 vCPUs (AMD EPYC, Intel Xeon).", "HSE06 levels in VASP, 4 runs (98 to 103 atoms): 204 to 267 s each on 16 vCPUs (AMD EPYC, Intel Xeon).", "r²SCAN optical spectrum in VASP, 4 runs (98 to 103 atoms): 563 to 837 s each on 16 vCPUs (AMD EPYC, Intel Xeon)."]}